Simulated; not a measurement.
{"formula": "CdS", "space_group": "P6_3mc", "property": "point defect", "of": {"defect": "interstitial H"}, "method": {"name": "HSE06 supercell at one k-point, with the atoms held where r²SCAN+rVV10 left them after a search in PBEsol, and corrected for its size", "program": "VASP 6.6.1, with our DFT code for the band gap and the permittivities, and pydefect 0.10.1 for the correction", "known_error": "Hydrogen's levels were 0.09 eV from measured ones on average in eight semiconductors."}, "notes": ["Charges from +1 to −1 were calculated, in a supercell of 84 atoms whose images lie 11.0 Å apart. There, at one mean-value k-point, away from Γ, VASP relaxed twelve defect structures with PBEsol, and then, with r²SCAN+rVV10, the best at each charge that the defect held. A relaxation stops, often at its first step in the second functional, once it is predicted to gain under 4 meV more in the first or 8 meV in the second, and that gain is counted. One that runs out of steps may have up to 50 meV left. The size correction (after Kumagai and Oba) uses a static permittivity of 8.8 to 8.9 by axis.", "Only its likeliest places were calculated, so a lower one may have been missed. Only the nearest neighbours are listed, so longer bonds may be left out.", "The remaining notes are on the crystal's structure and ground state.", "A crystal with this formula and space group has been made, but this one began from another, predicted structure, and needn't have the same arrangement of atoms.", "The gap in r²SCAN+rVV10 is typically 20 to 30% too narrow, by our tests."], "caution": "Some of these results are doubtful; see the notes after them.", "values": {"host_band_gap_eV": 2.17, "stable_charges": [1, -1], "further_charges_may_be_stable": true, "transition_levels": [{"charges": "+1/-1", "above_valence_band_eV": 2.13, "below_conduction_band_eV": 0.04}]}, "structure": {"cell": {"a": 4.139, "c": 20.245}, "sites": [["Cd", "2a", 0, 0, 0], ["Cd", "2b", "1/3", "2/3", 0.1665], ["Cd", "2b", "1/3", "2/3", 0.8332], ["S", "2a", 0, 0, 0.1252], ["S", "2b", "1/3", "2/3", 0.2917], ["S", "2b", "1/3", "2/3", 0.9584]], "relaxed_in": "r²SCAN+rVV10", "starting_structure": "a calculated one from the Alexandria database"}, "ground_state": {"method": "r²SCAN+rVV10", "program": "our DFT code", "energy_above_hull_meV_per_atom": 0, "magnetic_order": "none"}, "notes_on_the_results": {"notes": ["VASP then ran HSE06 on three of the defect's structures and on the perfect cell, with the atoms held. Those are the states that were stable in r²SCAN or might become so, and the hybrid hasn't tested any other charge. The valence-band top is the perfect cell's highest level, moved by r²SCAN's step from its k-point to the true top, and the gap of 2.2 eV is HSE06's by our DFT code.", "As the Fermi level rises through the gap, the defect's charge goes from +1 to −1. (+1/−1) lies 2.13 eV above the valence-band top and 0.04 eV below the conduction-band bottom. It takes more than one electron at once, but there the charge 0 lies 0.02 eV higher by a hydrogen-like estimate, so near that a negative U isn't shown.", "Counting from the valence-band top, the study from r²SCAN+rVV10's energies, in the same gap, has (+1/−1) at 1.94 eV.", "At a charge of +1, it has 1 S at 1.31 Å, and one Cd atom has moved 0.8 Å away from it. At a charge of −1, it has 4 Cd at 2.15 to 2.28 Å.", "The level (+1/−1) lies so near the conduction-band bottom that the charge −1 may not be stable."]}, "run_times": {"this_property": ["Our DFT code, r²SCAN single point, 2 runs (12 atoms): 14 s (72 k-points) and 17 s (162 k-points) on 4 vCPUs (Intel Xeon).", "Our DFT code, r²SCAN single point with band energies, 2 runs (12 atoms, 72 k-points): 14 s (bands at 3 k-points) and 25 s (bands at 32 k-points) on 4 vCPUs (Intel Xeon).", "Our DFT code, HSE06 single point (12 atoms, 72 k-points): 48 s on 16 vCPUs (AMD EPYC).", "Our DFT code, r²SCAN single point with band energies (12 atoms, 98 k-points, bands at 4 k-points): 17 s on 4 vCPUs (AMD EPYC).", "Our DFT code, r²SCAN DFPT Γ-point phonons, permittivity and Born charges with their ground state (12 atoms, 98 k-points, 200-point k-mesh for the density and further k-points of its own for the field's response): 59 s on 16 vCPUs (AMD EPYC).", "pydefect, finite-size charge corrections, 17 runs: 2 to 5 s each on 4 vCPUs, summing to 41 s.", "Its runs, timed or not, include those on the perfect crystal, and the semilocal search for the defect's structures."]}}